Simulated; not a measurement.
{"formula": "AuAl2", "space_group": "Fm-3m", "property": "dilute substitutional solute", "of": {"solute": "Y"}, "method": {"name": "r²SCAN supercell, relaxed in a fixed cell and corrected for its strain", "program": "dft", "known_error": "In pure non-magnetic metals, plain r²SCAN missed 22 measured heats of solution by 0.13 eV on average and up to 0.5, 32 changes of volume by 0.6 Å³ and up to 3.8, with transition metals' the worst, and 18 bindings with a vacancy by 0.07 eV and up to 0.2, and all three heats at saturation were 0.3 to 0.7 eV too high; no compound was checked."}, "notes": ["One atom of Y took the place of one of Al or Au in a supercell of 48 atoms that repeats every 10.4 Å, and the atoms were relaxed in the fixed cell. Each of two unlike sites was calculated.", "No site between the atoms was calculated. Each relaxation kept its starting symmetry, so a lower form with less would have been missed. Zero-point motion and the entropy of vibrations are left out.", "In a compound the vacancy that binds most strongly may be a rare one, and the commonest may bind much less, or be repelled.", "The values leave out spin–orbit coupling."], "caution": "Some of these results are doubtful; see the notes after them.", "structure": {"cell": {"a": 6.01}, "sites": [["Au", "4a", 0, 0, 0], ["Al", "8c", 0.25, 0.25, 0.25]], "relaxed_in": "r²SCAN", "starting_structure": "a measured one from the Crystallography Open Database"}, "values": {"replaces": "Al", "heat_of_solution_from_its_element_eV": -0.24, "chemical_potential_of_the_replaced_atom_for_that_heat_from_its_element_eV": -0.63, "heat_of_solution_at_saturation_eV": 1.8, "change_of_volume_Å3_per_solute_atom": 17.1, "strongest_binding_with_a_neighbouring_vacancy_eV": 0.78, "that_vacancy_is_of": "Au"}, "ground_state": {"method": "r²SCAN", "program": "dft", "energy_above_hull_meV_per_atom": 0, "magnetic_order": "none"}, "notes_on_the_results": {"notes": ["Its heat of solution on Al is −0.24 eV, counted from hcp Y (space group P6_3/mmc, ferromagnetic in r²SCAN, unlike the real metal; the moments lower it by about 40 meV per atom), so dissolving it gives off heat. That is for the growth of the host that favours the solute most, with a chemical potential, counted from the element at 0 K, of −0.63 eV for Al, in equilibrium with solid Au₇Al₄ from our own calculations. It would be 3.06 eV on Au, in the growth that favours each. At saturation the heat on Al is 1.80 eV, with chemical potentials, counted from the elements at 0 K, of −1.65 eV for Y and −0.24 eV for Al, in equilibrium with solid Y₃Au₄Al₇ from Alexandria and solid Y₄Au₉Al₁₃ (structure by analogy). The higher that is, the less dissolves.", "Relaxing moves the nearest atoms: 4 Au by 0.14 Å outwards on average; 6 Al by 0.08 Å outwards on average. By the cell's stress and the host's bulk modulus, each atom of Y would swell the crystal by 17.1 Å³, or 95% of a mean atom's volume. For the fixed cell's strain, 0.08 eV has been taken off its energy there. For so large a misfit, larger cells changed the heats by up to 0.2 eV in our tests. No moment was put on the solute.", "Its binding energy with a vacancy of Au at 2.60 Å is 0.78 eV, so they attract. There the Y moves 0.68 Å towards the empty site, which is 26% of the way. With other neighbours it is 0.60 eV for Al at 3.01 Å. Each is counted from the solute and the vacancy in cells of their own, with every cell corrected for its strain."]}, "run_times": {"this_property": ["Choice of a supercell: 4 s on 16 vCPUs (Intel Xeon).", "r²SCAN single point, 3 runs (3 atoms, 3,456 k-points): 5 to 6 s each on 4 vCPUs (AMD EPYC), summing to 17 s.", "r²SCAN single point, 6 runs (6×6×6 k-mesh): from 23 s to 71 s (both of those: 47 atoms) on 16 vCPUs (AMD EPYC), summing to 4.1 min.", "r²SCAN relaxation in a fixed cell, 12 runs (3×3×3 k-mesh): from 10 s (48 atoms, 4 steps) to 33 s (47 atoms, 7 steps) on 16 vCPUs (AMD EPYC), summing to 3.7 min.", "Together these used 2.1 vCPU-hours.", "Its runs, timed or not, include those on the perfect crystal, but not any shared ones behind its elements' energies and its competing phases."]}}